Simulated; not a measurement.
{"formula": "Ce2PdS4", "space_group": "Fdd2", "property": "refractive index and optical absorption", "method": {"name": "r²SCAN by independent particles, moved to HSE06's gap, without excitons, local fields, phonons or spin–orbit coupling", "program": "dft", "known_error": "We have no test on magnets, and in our tests on 54 other crystals with direct gaps over 1.2 eV, it missed the refractive index measured below the gap by 3% on average."}, "notes": ["In a magnet one shift for all transitions is crude, and those within an ion's own shell, which colour many such crystals, are missing. r²SCAN misplaces the f levels of Ce, so the transitions from or to them are unreliable.", "The onsets share the error of HSE06's gap. We have no test on such magnets, and in our tests on 44 magnetic insulators of 3d metals HSE06 missed the measured gap by 0.7 eV on average.", "Coordinates of k are in the reciprocal axes of the conventional cell.", "The remaining notes are on the crystal's structure and ground state.", "r²SCAN leaves the 4f electron of trivalent Ce at the Fermi level, which can make an insulator a metal. A partly filled 4f shell has several states in r²SCAN, and a calculation can end in one that is up to 0.1 eV per atom above the lowest.", "r²SCAN can choose the wrong magnetic order, or give one to a crystal that really has none."], "caution": "The crystal's structure or ground state is in some doubt; see the notes after the results.", "structure": {"cell": {"a": 10.906, "b": 13.295, "c": 8.46}, "sites": [["Ce", "16b", 0.0486, 0.2265, 0], ["Pd", "8a", 0, 0, 0.1156], ["S", "16b", 0.0261, 0.1259, 0.7132], ["S", "16b", 0.0849, 0.1391, 0.2979]], "relaxed_in": "r²SCAN", "starting_structure": "a guess, made by putting other elements into another crystal's structure, and relaxing or resizing it with learned potentials"}, "values": {"refractive_index_at_long_wavelengths": 4.74, "electronic_permittivity": 22.5, "refractive_index_at_589_nm": 2.62, "refractive_index_at_589_nm_by_polarisation": {"along a": 2.51, "along b": 2.78, "along c": 2.57}, "birefringence_at_long_wavelengths": 0.992, "birefringence_at_589_nm": 0.262, "abbe_number": null, "onset_of_direct_absorption_at_1_per_μm_eV": 0.41, "onset_above_band_gap_eV": 0.09, "onset_of_direct_absorption_at_10_per_μm_eV": 0.53, "direct_absorption_at_589_nm_per_μm": 35, "efficiency_of_an_ideal_solar_cell_0.5_μm_thick_by_direct_absorption_percent": 5.6}, "ground_state": {"method": "r²SCAN", "program": "dft", "energy_above_hull_meV_per_atom": 72, "magnetic_order": "antiferromagnetic"}, "notes_on_the_results": {"notes": ["Every transition is moved up by 0.13 eV, which makes the least direct gap 0.38 eV, as in HSE06. The band gap in HSE06 is 0.32 eV, and without phonons nothing is absorbed between the two.", "The transition across r²SCAN's least direct gap, at a point near k = (0, 0.25, 0.04), is forbidden or nearly so: its Kane energy 2|p|²/m is under 0.01 eV. No transition at that point up to 3.0 eV higher has a mean Kane energy of 1 eV.", "The polarisations' onsets lie close together: their spread, from where one reaches 1 per μm to where all do, is 0.02 eV.", "Up to 7 eV, the mean ε₂, smoothed by 0.1 eV, has peaks of 18 at 0.6 eV and 14 at 1.4 eV.", "Light of 589 nm lies above the direct gap, so the index there is the real part of a complex one, which we haven't tested and which can change fast with the wavelength. The mean index doesn't rise from 656 nm to 486, where it is 2.76 and 2.52, so it has no Abbe number.", "Sunlight (AM1.5G) offers 68.7 mA/cm² above the band gap of 0.32 eV, of which a film 500 nm thick on a mirror, with no reflection at its front, absorbs 67.0 by direct transitions. With only the radiative loss of a perfect absorber with that gap, a film's efficiency would be 5.6%.", "The remaining notes are on the crystal's structure and ground state.", "In r²SCAN, a gap as narrow as this crystal's is often half the real one, or less.", "Its Ce comes out tetravalent, with no moment, which is doubtful in a compound without N, O, F or Cl: in our tests Ce was trivalent in all 30 such compounds that had a gap and a measured structure, though most of their formulas ask for that. So the real crystal, if it exists, may have moments on Ce, and then a narrower gap or none, whatever the method's usual error."]}, "run_times": {"this_property": ["HSE06 single point with band energies, 5 runs (14 atoms, 3×3×3 k-mesh, spin-polarised): from 14 min (bands at 7 k-points) to 31 min (bands at 6 k-points) on 16 vCPUs (Intel Xeon), summing to 1.7 h.", "PBEsol+U single point, with its SCF unconverged, 2 runs (14 atoms, 16 k-points, spin-polarised): 6.3 to 9.1 min each on 4 vCPUs (Intel Xeon).", "PBEsol+U single point (14 atoms, 16 k-points, spin-polarised): 2.4 min on 16 vCPUs (Intel Xeon).", "PBEsol+U single point (14 atoms, 16 k-points, spin-polarised): 55 s on 4 vCPUs (Intel Xeon).", "PBEsol+U search for the lowest filling of the orbitals (14 atoms, 16 k-points, spin-polarised, light settings): 4.3 min on 4 vCPUs (Intel Xeon).", "r²SCAN single point with independent-particle optics, 2 runs (14 atoms, 144 k-points, spin-polarised): 2.6 min (1 k-point for the optics, 76 empty bands) and 15 min (116 empty bands, k·p interpolation between the k-points) on 16 vCPUs (Intel Xeon).", "Together these used 34 vCPU-hours."]}}